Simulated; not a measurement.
{"formula": "Ru2Si3", "space_group": "Pbcn", "property": "relaxed structure and ground state", "method": {"name": "RPBE", "program": "dft", "in_general": "The crystal is relaxed with density functional theory in a plane-wave PAW code, using RPBE, a GGA functional, with spin. DFT starts from a learned potential's guess (PET-MAD or PET-OMat) where that lies near the starting structure, and from the starting structure too where the guess goes far. A few collinear magnetic orders are tried wherever a moment survives, and the relaxation keeps the starting symmetry unless such an order lowers it. All this is at 0 K, for perfectly ordered crystals, without zero-point energy, spin–orbit coupling, a Hubbard U or long-range dispersion forces."}, "structure": {"cell": {"a": 11.182, "b": 9.042, "c": 5.592}, "sites": [["Ru", "4c", 0, 0.0406, 0.25], ["Ru", "4c", 0, 0.5751, 0.25], ["Ru", "8d", 0.2458, 0.1874, 0.2373], ["Si", "8d", 0.0735, 0.2071, 0.944], ["Si", "8d", 0.1309, 0.3937, 0.3955], ["Si", "8d", 0.1801, 0.0632, 0.5882]], "relaxed_in": "RPBE", "starting_structure": "a calculated one from the Materials Project", "before_relaxation": {"space_group": "Pbcn", "cell": {"a": 11.091, "b": 8.951, "c": 5.543}, "sites": [["Ru", "4c", 0, 0.0399, 0.25], ["Ru", "4c", 0, 0.5762, 0.25], ["Ru", "8d", 0.2456, 0.1878, 0.2369], ["Si", "8d", 0.0741, 0.2056, 0.9418], ["Si", "8d", 0.1321, 0.3962, 0.3963], ["Si", "8d", 0.1797, 0.0628, 0.5868]]}}, "values": {"volume_Å3_per_atom": 14.14, "density_g_per_cm3": 6.73, "formation_energy_eV_per_atom": -0.594, "band_gap_eV": 0.55, "least_direct_gap_eV": 0.55, "magnetic_order": "none"}, "notes_on_the_results": {"notes": ["Relaxed Ru₂Si₃: space group Pbcn, 40 atoms in the primitive cell, 14.14 Å³ per atom, 6.73 g/cm³", "Neighbours: Ru1 has 8 Si at 2.40 to 2.77 Å and 4 Ru (2 at 2.89 and 2 at 3.05 Å). Ru2 has 6 Si (2 at 2.34, 2 at 2.39 and 2 at 2.48 Å) and 4 Ru (2 at 3.02 and 2 at 3.11 Å). Ru3 has 7 Si at 2.38 to 2.54 Å and 4 Ru (3 at 3.02 and 1 at 3.05 Å). Si1 has 5 Ru at 2.39 to 2.62 Å and 3 Si (1 at 2.66, 1 at 2.72 and 1 at 2.84 Å). Si2 has 4 Ru at 2.34 to 2.48 Å and 2 Si at 2.75 and 2.82 Å. Si3 has 5 Ru at 2.38 to 2.77 Å and 4 Si at 2.66 to 2.84 Å.", "Formation energy: −0.594 eV per atom, from hcp Ru (space group P6_3/mmc) and Si (space group Fd-3m).", "Magnetism: no moments survive from a start with parallel spins.", "Band gap (RPBE): 0.55 eV, direct, at Γ."]}, "run_times": {"this_calculation": ["The learned potential PET-MAD, first guess at the structure, which DFT may not use (40 atoms): 13 s on 4 vCPUs (AMD EPYC).", "RPBE single point, 2 runs (40 atoms): 1.9 min (64 k-points) and 2.1 min (16 k-points, spin-polarised) on 4 vCPUs (Intel Xeon).", "RPBE single point (40 atoms, 72 k-points): 13 s on 16 vCPUs (AMD EPYC).", "RPBE relaxation (40 atoms, 32 k-points, 6 steps): 18 s on 16 vCPUs (AMD EPYC).", "RPBE single point with band energies, 2 runs (40 atoms, 54 k-points): 18 s (bands at 4 k-points) and 25 s (bands at 69 k-points) on 16 vCPUs (Intel Xeon).", "Together these used 37 vCPU-minutes."]}}